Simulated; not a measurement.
{"material": "amorphous Si₇₆Ca₂₄ oxide", "family": "silicate glasses and oxynitrides", "design": {"base": "Si", "second": "Ca", "second_percent": 24, "third": null, "third_percent": 0, "fourth": null, "fourth_percent": 0, "nitrogen": 0}, "nominal_atomic_percent": {"Ca": 8.7, "O": 63.77, "Si": 27.54}, "method": "One cell of this glass, which learned potentials quenched from the melt and DFT then relaxed. One cell's values scatter about the glass's. Springs kept the hot anions from pairing. So fast a quench leaves more disorder than a real glass has, and the composition may really crystallise or unmix. VASP then calculated the cells in r²SCAN+rVV10 at one k-point, without spin. A cell counts as relaxed if no force is over 0.15 eV/Å. A learned potential proposes how the ions follow a strain or a field, and directions in which it slides are pinned. That can leave one cell's modulus a fifth too high. The moduli are Voigt's averages, an upper bound. Neighbours are counted within 1.32 times the cation's usual distance to its three nearest anions, and their means are over the cations. The mean bond length averages each kind of bond's median. The formation energy is from the elements' crystals and molecules, whose runs had their own cutoff and k-meshes, with no correction. The electrons' responses are plain r²SCAN's. The spectrum is of independent electrons on a finer mesh, with the empty bands raised by HSE06's shift. Tauc's line is fitted where α is 30,000 to 200,000 per cm, and no gap is given where it ends well below the cells' lowest transitions. The index is at 633 nm, from ε∞ in a finite field, with that spectrum's dispersion.", "check_against_measurements": {"summary": "Against measurements on dense films and bulk glasses of oxides and oxynitrides, this method's mean error, and its root-mean-square error in a change, were: density 1% low and 5% (45 cases); Young's modulus 18% low and 21% (29 cases); index 1% high and 3% (34 cases); dielectric constant κ 3% low and 37% (76 cases); Tauc gap 13% low and 23% (31 cases, and 1 with no value). Over amorphous materials of all sorts, they were 1% high and 2% for 50 bond lengths, and 1% high and 13% for 53 coordination numbers. No formation energy or thermal conductivity was compared.", "properties": {"density": {"bar": "met", "least_change_taken_as_resolved": "12%"}, "Young's modulus": {"bar": "missed, with an error in a change of 21% (23% among films), against a bar of 11% and 64% for predicting no change", "least_change_taken_as_resolved": "26%"}, "refractive index": {"bar": "missed, with an error in a change of 4.1% among films, against a bar of 3.5% and 19% for predicting no change", "least_change_taken_as_resolved": "7%"}, "dielectric constant κ": {"bar": "missed, with an error in a change of 37% (45% among films), against a bar of 15% and 90% for predicting no change", "least_change_taken_as_resolved": "57%"}, "Tauc gap": {"bar": "missed, with an error in a change of 23%, against a bar of 9% and 39% for predicting no change", "least_change_taken_as_resolved": "26%"}, "mean bond length": {"bar": "missed, with an error in a change of 2.7% among films, against a bar of 2% and 22% for predicting no change", "least_change_taken_as_resolved": "4%"}, "mean coordination number": {"bar": "missed, with an error in a change of 13% (15% among films), against a bar of 10% and 69% for predicting no change", "least_change_taken_as_resolved": "17%"}}}, "atoms_in_the_cell": {"Ca": 9, "O": 65, "Si": 28}, "density_g_per_cm3": 2.553, "youngs_modulus_gpa": 80.783, "mean_coordination": 4.541, "mean_bond_length_angstrom": 1.872, "formation_energy_ev_per_atom": -3.089, "bulk_modulus_gpa": 50.026, "shear_modulus_gpa": 32.816, "failures": [], "structure_from_the_learned_potential": {"cubic_cell_side_angstrom": 11.342, "positions_angstrom": {"Ca": [[11.184, 3.835, 11.134], [0.404, 6.918, 5.143], [2.699, 2.726, 10.932], [1.102, 8.473, 2.114], [9.018, 8.884, 2.791], [8.364, 0.408, 4.075], [4.111, 6.813, 7.508], [4.871, 4.691, 0.435], [0.21, 1.258, 2.492]], "O": [[6.668, 6.1, 3.725], [0.139, 8.978, 4.344], [0.873, 1.601, 0.316], [9.076, 8.253, 10.013], [3.112, 0.384, 11.031], [2.561, 8.221, 6.446], [2.883, 9.617, 3.585], [1.362, 10.681, 1.536], [7.66, 6.569, 8.619], [3.141, 1.025, 3.412], [4.751, 9.286, 7.353], [8.375, 9.574, 4.85], [5.82, 4.817, 8.139], [5.014, 2.33, 7.468], [4.403, 6.655, 10.844], [4.537, 3.112, 3.94], [9.073, 3.65, 0.192], [2.052, 3.474, 3.169], [7.631, 10.566, 2.129], [3.326, 4.418, 7.776], [5.158, 8.159, 3.93], [7.064, 3.426, 4.027], [8.79, 6.289, 0.433], [6.948, 7.61, 5.843], [1.073, 0.082, 4.424], [1.921, 4.669, 0.776], [5.032, 11.09, 9.28], [11.188, 4.055, 2.142], [2.516, 10.221, 8.214], [7.518, 2.394, 6.752], [4.519, 3.378, 9.902], [11.089, 6.569, 10.441], [3.943, 2.773, 1.442], [2.021, 7.849, 11.021], [9.727, 3.88, 6.701], [0.858, 10.649, 10.281], [5.017, 10.273, 2.426], [1.242, 3.646, 9.34], [6.506, 0.002, 7.289], [11.189, 4.28, 4.69], [1.873, 6.24, 8.854], [8.255, 3.889, 8.741], [1.271, 6.183, 3.013], [0.591, 8.535, 8.863], [0.888, 4.768, 6.921], [3.279, 10.862, 5.767], [9.794, 2.306, 3.564], [7.01, 4.663, 1.656], [4.756, 6.15, 5.629], [6.895, 4.971, 10.571], [4.225, 9.331, 10.959], [10.215, 10.884, 3.142], [9.636, 1.571, 7.907], [8.904, 8.501, 7.323], [5.716, 0.152, 0.347], [0.338, 2.14, 6.438], [6.255, 1.325, 2.668], [3.614, 8.024, 1.74], [0.14, 11.07, 7.854], [6.871, 9.146, 8.848], [5.989, 1.265, 5.152], [10.24, 0.011, 5.69], [9.023, 4.93, 3.308], [9.531, 7.209, 5.067], [10.396, 8.25, 1.059]], "Si": [[1.067, 7.3, 9.806], [9.829, 7.4, 11.189], [8.147, 8.131, 8.687], [3.645, 7.894, 0.083], [4.51, 10.908, 10.788], [8.782, 2.919, 7.571], [3.192, 9.616, 6.847], [5.834, 6.969, 4.847], [6.188, 1.486, 6.747], [5.82, 10.189, 8.202], [4.669, 3.655, 8.356], [3.39, 2.59, 2.913], [10.198, 3.829, 3.437], [1.02, 10.11, 8.794], [4.238, 8.977, 2.931], [2.65, 11.083, 4.281], [8.489, 8.222, 5.724], [6.218, 11.211, 1.867], [1.384, 4.755, 2.291], [8.071, 4.824, 0.386], [11.04, 10.498, 4.468], [5.914, 2.306, 3.907], [10.783, 0.856, 6.976], [1.519, 0.106, 0.169], [7.426, 4.795, 3.243], [11.244, 3.692, 6.19], [1.791, 4.682, 8.296], [7.182, 5.085, 8.979]]}}, "structure_relaxed_by_dft": {"cubic_cell_side_angstrom": 11.246, "positions_angstrom": {"Ca": [[10.599, 2.933, 10.578], [0.809, 6.647, 5.116], [2.541, 2.674, 10.921], [1.124, 8.035, 1.871], [8.832, 8.764, 2.625], [8.409, 0.717, 4.058], [4.363, 6.765, 7.6], [4.633, 4.684, 0.382], [0.298, 0.936, 2.692]], "O": [[6.923, 6.356, 3.567], [0.055, 8.331, 3.768], [0.736, 1.439, 0.423], [8.793, 8.103, 10.08], [3.017, 0.341, 11.127], [2.662, 7.991, 6.332], [2.843, 9.264, 3.443], [1.179, 10.326, 1.477], [6.893, 6.785, 8.784], [2.734, 0.799, 3.36], [4.608, 9.198, 7.552], [10.122, 9.406, 5.793], [5.653, 4.695, 7.998], [4.781, 2.264, 7.272], [4.389, 6.645, 10.394], [4.299, 2.744, 4.101], [8.671, 3.215, 0.217], [1.921, 3.23, 3.008], [7.482, 10.47, 2.243], [3.17, 4.368, 7.6], [5.366, 8.289, 3.784], [6.758, 3.712, 4.002], [8.736, 5.883, 0.19], [7.864, 8.323, 4.885], [1.004, 10.702, 4.671], [2.351, 4.687, 0.781], [4.817, 0.018, 9.219], [11.174, 4.197, 1.83], [2.24, 10.243, 7.81], [7.289, 2.456, 7.527], [4.28, 3.289, 9.765], [10.987, 6.566, 10.243], [3.953, 2.524, 1.494], [2.044, 7.845, 10.769], [9.397, 3.772, 6.333], [0.854, 10.598, 10.068], [4.823, 10.34, 2.344], [1.136, 3.639, 9.295], [6.308, 11.222, 7.182], [11.103, 4.198, 4.468], [1.8, 6.216, 8.657], [8.361, 4.54, 8.541], [1.565, 5.992, 3.003], [0.476, 8.523, 8.649], [0.701, 4.705, 6.826], [3.488, 10.559, 5.567], [9.813, 2.284, 3.175], [6.818, 4.686, 1.595], [5.83, 6.881, 6.013], [6.65, 4.7, 10.416], [4.272, 9.32, 10.762], [10.023, 10.58, 3.415], [9.779, 2.176, 8.355], [8.5, 8.376, 7.46], [5.723, 0.245, 0.346], [0.213, 2.146, 6.342], [6.241, 1.4, 2.735], [3.825, 7.87, 1.548], [11.035, 11.117, 7.812], [6.727, 9.384, 9.075], [6.36, 1.525, 5.233], [9.165, 0.846, 6.111], [8.974, 4.855, 3.079], [9.924, 6.752, 5.807], [10.173, 7.924, 1.094]], "Si": [[1.019, 7.301, 9.578], [9.678, 7.14, 11.055], [7.767, 8.163, 8.844], [3.692, 7.855, 11.122], [4.454, 10.928, 10.754], [8.687, 3.206, 7.666], [3.173, 9.44, 6.745], [6.444, 7.445, 4.699], [6.171, 1.539, 6.842], [5.635, 10.248, 8.267], [4.465, 3.553, 8.22], [3.266, 2.326, 2.904], [10.217, 3.822, 3.114], [0.814, 10.119, 8.544], [4.284, 8.883, 2.772], [2.574, 10.675, 4.238], [9.14, 8.095, 6.004], [6.133, 11.217, 1.896], [1.521, 4.64, 2.15], [7.845, 4.535, 0.297], [10.937, 9.729, 4.438], [5.85, 2.386, 3.962], [10.351, 1.136, 7.09], [1.415, 11.211, 0.19], [7.377, 4.904, 3.118], [10.984, 3.671, 5.99], [1.646, 4.641, 8.179], [6.912, 5.185, 8.897]]}}, "run_times": ["melt and quench on the learned potential PET-MAD-S 1.6 (with VASP's single points, to correct its pressure), 6 runs (99 to 102 atoms): 4,184 to 11,567 s each on 4 vCPUs (AMD EPYC, Intel Xeon).", "r²SCAN+rVV10 relaxation in VASP, 6 runs (99 to 102 atoms): 287 to 3,941 s each on 16 vCPUs (AMD EPYC, Intel Xeon).", "r²SCAN response to a field in VASP, 4 runs (100 to 102 atoms): 1,080 to 2,523 s each on 16 vCPUs (AMD EPYC, Intel Xeon).", "r²SCAN response to a field in VASP (again, by damped steps, as the Born charges had missed their sum rule), 2 runs (102 atoms): 1,259 to 2,587 s each on 16 vCPUs (AMD EPYC, Intel Xeon).", "r²SCAN+rVV10 force constants in VASP, 4 runs (100 to 102 atoms): 637 to 745 s each on 16 vCPUs (AMD EPYC, Intel Xeon).", "r²SCAN+rVV10 elastic constants in VASP, 6 runs (99 to 102 atoms): 782 to 1,673 s each on 16 vCPUs (AMD EPYC, Intel Xeon).", "HSE06 levels in VASP, 4 runs (100 to 102 atoms): 142 to 242 s each on 16 vCPUs (AMD EPYC, Intel Xeon).", "r²SCAN optical spectrum in VASP, 4 runs (100 to 102 atoms): 709 to 1,102 s each on 16 vCPUs (AMD EPYC, Intel Xeon)."]}